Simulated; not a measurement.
{"formula": "TaFe2B2", "space_group": "P2_1/m", "property": "Bader charges", "method": {"name": "r²SCAN, with Bader's analysis of the density", "program": "our DFT code", "known_error": "In our tests on over 100 crystals, our DFT code's and VASP's mean charges of an element differed by 0.01 e in the median, and by about 0.3 e at most, in perchlorates, where our DFT code's match a calculation with all the electrons."}, "notes": ["Sites are numbered by element in the order of the structure's list, and are given only where an element's atoms differ by 0.05 e or more.", "A Bader charge is not an oxidation state: in a salt it's usually smaller, and in an alloy it also counts how the atoms share the space.", "Our own script averages the atoms' charges, and gives any maximum of the density on a bond between two like atoms of a non-metal or metalloid to those atoms.", "Electrons between the atoms, as in an electride, count as an atom's unless the density has a maximum there.", "The values leave out spin–orbit coupling.", "The remaining notes are on the crystal's structure and ground state.", "r²SCAN puts the magnetic metals Cr, Fe and Co too low in energy beside many of their compounds, so one that has been made can seem unstable, most of all where that element is among its competing phases.", "r²SCAN can give a metal moments that are too large, or that the real one lacks, and can choose the wrong order."], "caution": "The crystal's structure or ground state is in some doubt; see the notes after the results.", "values": {"mean_charges_e": {"Ta": 1.51, "Fe": 0.03, "B": -0.79}, "charges_of_unlike_sites_e": {"B1": -0.94, "B2": -0.64}, "mean_basin_volumes_Å3": {"Ta": 12.2, "Fe": 10.1, "B": 8.6}}, "structure": {"cell": {"a": 3.752, "b": 3.014, "c": 8.82, "beta": 95.99}, "sites": [["Ta", "2e", 0.1863, 0.25, 0.2442], ["Fe", "2e", 0.3505, 0.25, 0.9009], ["Fe", "2e", 0.7505, 0.25, 0.5025], ["B", "2e", 0.29, 0.25, 0.6646], ["B", "2e", 0.8689, 0.25, 0.9793]], "relaxed_in": "r²SCAN", "starting_structure": "a calculated one from the Alexandria database"}, "ground_state": {"method": "r²SCAN", "program": "our DFT code", "energy_above_hull_meV_per_atom": 145, "magnetic_order": "ferrimagnetic", "kind_of_order_is_decided_in_this_method": false}, "notes_on_the_results": {"notes": ["The remaining notes are on the crystal's structure and ground state.", "Another structure of this formula, one from Alexandria in space group I4/mmm, lies 90 meV per atom below the crystal.", "The magnetic order is undecided, since the lowest states are too close to rank with confidence."]}, "run_times": {"this_property": ["Our DFT code, r²SCAN single point with Bader charges (10 atoms, 880 k-points, spin-polarised): 1.7 min on 16 vCPUs (Intel Xeon)."]}}